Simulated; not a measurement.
{"series": "Guests put into the same voids of amorphous TiB₂, in which only the guest changes", "guest": "Ga", "host": "amorphous TiB₂", "what": "One extra Ga atom, put in turn into each cell's roomiest void and the roomiest that lies 4.5 Å or more from that, and the lowest way that was found out of the place in which it comes to rest. That can be the site of a host atom, which it has pushed away. These are single hops, often uphill or with neighbours moving too, and not a path across the film.", "method": "Plane-wave PAW DFT in our DFT code, in neutral cells at the host's own lattice, with a Gaussian smearing of 0.1 eV and no vibrational terms. r²SCAN relaxed the atoms to about 0.025 eV/Å, and ran climbing-image elastic bands to 0.06, at the one k-point (¼, ¼, ¼) and without the program's default test that a top has only one unstable direction. Its energies are single points with a search for lower electronic states, on a shifted 2×2×2 mesh, with a smooth cutoff centred on 510 eV, and are extrapolated to no smearing. PBEsol and RPBE have the same structures, scaled to the host's volume in that functional, with no relaxation or search of their own, so a very low barrier can come out negative. They start from r²SCAN's state, or for a foreign guest from V to Ni afresh, with a moment on it.", "search": "The learned potential PET-MAD-S 1.6 let the guest fall, up to six times, to any lower state that it found within 2 Å or behind a barrier under 0.3 eV. It then pulled it in up to 16 directions until it rested in a well 2 Å or more away, and relaxed up to six of those paths. r²SCAN ran up to four of the lowest. From r²SCAN's start, another learned potential then made bands to up to 32 points around the guest, and r²SCAN ran up to three of the lowest. Where r²SCAN met a lower start, both searches proposed again from there, for up to six rounds in all. r²SCAN's lowest band from the last start that moves the guest 1.8 Å or more is given, with any that ends in a well preferred.", "definitions": "The solution energy is the cell's with the guest, less the host's and that of an atom of the guest's element. Where the host relaxed to a lower state once the guest was taken out, that state is the reference (host_settled_by_eV). The barrier is the path's top over its start, and the top over the element is the sum of those two. Any settling of the glass along the path counts in its top and end. Where the guest's resting place includes the chief moves of a still lower state, which the same cell reached once a guest was taken out in another run, that one is the reference (host_settled_in_another_run_by_eV). An element's reference is its crystal, relaxed in each functional: orthorhombic (α) Ga. A rate is (kT/h) exp(−barrier/kT), with that prefactor assumed, for a guest that is already at the start. It ignores the hop back, and so is no rate of diffusion. Neighbours lie within 0.45 Å of the sum of the two covalent radii. Charges and volumes are Bader's, and are null where the program warned of unstable basins at or beside the guest, and for Be, whose charges proved erratic. Moments are Hirshfeld's, and in a host that is otherwise no magnet a small one on the cell alone may be an artefact. atoms_near lists those within 3.6 Å of the guest, by their x, y and z from it in Å. band is at the one k-point, and gives each image's distance of the guest from its start in Å, and its energy in eV. Of the other bands, an unfinished one was usually stopped as too high, so its top is no saddle, and one to no well ends under 0.05 eV below its top. band's_warnings are the program's own codes. estimated_change_at_a_relaxed_volume_eV comes from the pressures and the bulk modulus, and isn't included in any value.", "lab_check": "This missed its check. It rests on three loose measurements of Cu's activation energy, with a mark of 25% on average. The last probably includes the energy of solution, and our mean top over the element is 58% under it. We found no value that we could use for amorphous Ta–N, Ta–Si–N, Ti–Si–N, W–N or a carbide. In 32 scored cases in metallic glasses the same barrier was on average 53% off, and too low in all. So these single hops' barriers and rates shouldn't be taken for those of long-range diffusion. No solution energy was checked.", "known_errors": "Sites differ, so in nitrides and carbides a case's mean solution energy has a standard error of about 0.24 eV (34% of its typical size), and its mean barrier one of 0.23 eV (18%). In other hosts those are 0.16 eV (26%) and 0.18 eV (16%). A missed path leaves a barrier too high, and a missed site leaves a solution energy too high and usually its barrier too low. A settling of the glass that no run exposed counts as binding, and leaves a solution energy too low. The later rounds of the search lowered the first round's top by over 0.1 eV in 161 of 791 voids. In 5% of hops the motion across the top is chiefly the host's, so the barrier of the guest's own step may differ. In 15 cases, a search twice as hard from another seed moved 90 solution energies by a mean of 0.24 eV (31% of their mean size): 22 down and 14 up by over 0.1 eV, and at worst by 2.0. It moved 88 barriers by a mean of 0.29 eV (22% of their mean size): 22 down and 24 up by over 0.1 eV, and at worst by 2.5. It moved those 15 cases' mean barriers by a mean of 0.16 eV (12% of their mean size). Going from the one k-point to the mesh moved 1309 barriers of voids and vacancies by a mean of 0.05 eV (5% of their mean size), and a 3×3×3 mesh then moved 16 voids' barriers by a mean of 0.02 eV (1% of their mean size). VASP's r²SCAN, on the same structures, differed from 23 barriers by a mean of 0.005 eV (0.5% of their mean size). The test of a top's order left 13 voids' barriers unchanged, 12 of them in metallic glasses. Three more, in trial cells of nitrides, gave no comparison, as the repeat found a lower start. No larger cell was tried.", "the_host": {"cells": "3 periodic cells with no surface, chosen from four or five for a low energy and no strong Bragg peak, though so small a cell can be partly ordered or demixed. Learned potentials quenched them from the melt (NEP89, under 1 GPa, at about 100 and 500 K/ps). The learned PET-MAD-S 1.6 annealed each briefly and kept whichever of 450 or more local disturbances, swaps of unlike atoms among them, lowered it, and r²SCAN relaxed it to about zero stress. Such a glass can still settle further, and a deposited film can be more porous, less pure or crystalline.", "atoms_in_a_cell": {"B": 80, "Ti": 40}, "in_r²SCAN_without_spin": {"density_g_cm3": 4.17, "one_cell's_rough_bulk_modulus_GPa": 210, "states_at_the_Fermi_level_per_eV_and_atom": 0.28, "mean_Bader_charges_e": {"B": -0.72, "Ti": 1.43}}}, "over_the_voids": {"barrier_eV": {"count": 6, "mean": {"r²SCAN": 1.55, "PBEsol": 1.65, "RPBE": 1.52}, "r²SCAN's_standard_error": 0.25, "methods'_agreement_beyond_0.05_eV": {"on_each_member's_sign": {"agree": 6, "disagree": 0}, "on_each_pair's_order": {"agree": 15, "disagree": 0}}}}, "voids": [{"cell": 1, "took_the_site_of_a_host_atom": "B", "doubts": ["Some of these results are doubtful; see the notes after them."], "solution_energy_eV": {"r²SCAN": -0.82, "RPBE": -0.77}, "barrier_eV": {"r²SCAN": 2.2, "PBEsol": 2.4, "RPBE": 2.21}, "top_over_the_element_eV": {"r²SCAN": 1.38, "PBEsol": 1.16, "RPBE": 1.44}, "end_over_start_eV": {"r²SCAN": 1.77, "PBEsol": 1.7, "RPBE": 1.68}, "log10_of_the_hop's_rate_per_s": {"100 °C": {"r²SCAN": -16.8, "PBEsol": -19.5, "RPBE": -16.9, "spread": 2.7}, "400 °C": {"r²SCAN": -3.3, "PBEsol": -4.8, "RPBE": -3.4, "spread": 1.5}}, "host_settled_by_eV": {"r²SCAN": 3.46}, "in_r²SCAN": {"start's_distance_from_the_void_Å": 1.4, "at_the_start": {"neighbours": {"B": {"count": 3, "shortest_Å": 2.31, "mean_Å": 2.42}, "Ti": {"count": 7, "shortest_Å": 2.57, "mean_Å": 2.92}}, "charge_e": 0.34, "volume_Å³": 13.8, "moment_μB": 0.0}, "host_atoms_displaced_over_1_Å_at_the_start": {"B": 11, "Ti": 2}, "rise_in_the_cell's_pressure_on_insertion_GPa": 0.48, "estimated_change_at_a_relaxed_volume_eV": {"solution_energy": 0.01, "barrier": -0.04}, "at_the_top": {"neighbours": {"B": {"count": 3, "shortest_Å": 2.07, "mean_Å": 2.21}, "Ti": {"count": 6, "shortest_Å": 2.56, "mean_Å": 2.71}}, "charge_e": 0.04, "volume_Å³": 14.3, "moment_μB": 0.0, "atoms_near": "B 0.09 -1.96 -0.67; B -0.14 -0.22 2.20; B 1.27 1.16 -1.60; Ti -1.51 1.48 1.44; Ti -1.13 1.34 -1.88; Ti 0.96 -2.13 1.21; B 1.53 2.19 -0.15; B -2.64 0.41 -0.53; Ti 0.75 -1.01 -2.53; Ti 2.82 0.16 -0.12; Ti 1.34 1.40 2.09; B 2.02 -2.38 -1.03; B -3.19 -0.16 0.95; B 0.77 2.80 -1.62; B 1.32 -0.68 2.99; B -1.61 -0.82 -2.91; B -1.04 -2.44 -2.32; Ti -2.04 -1.14 2.65; B 2.79 -0.46 2.19"}, "moving_most_across_the_top": "B, 2.1 Å from the guest", "at_the_end": {"neighbours": {"B": {"count": 4, "shortest_Å": 2.23, "mean_Å": 2.3}, "Ti": {"count": 6, "shortest_Å": 2.59, "mean_Å": 2.68}}, "charge_e": -0.12, "volume_Å³": 14.6, "moment_μB": 0.0, "cell's_moment_μB": 0.3}, "jump_Å": 2.19, "neighbours_left_behind": 5, "other_atoms_that_moved_over_1_Å": ["B 2.9", "B 1.2"], "band": [[0.0, 0.0], [0.2, 1.06], [0.3, 2.05], [0.8, 1.98], [1.6, 2.01], [1.9, 2.19], [1.6, 1.45], [1.6, 1.54], [1.7, 1.8], [2.1, 1.82], [2.2, 1.75]], "band's_warnings": ["neb_end_point"], "other_bands'_tops_eV": ["3.78", "3.78 (unfinished)", "4.04 (unfinished)", "4.94 (unfinished)", "5.22 (unfinished)"], "moved_with_spin": false, "rise_in_the_cell's_pressure_from_start_to_top_GPa": 1.76}, "notes_on_the_results": {"doubts": ["The motion across the top is chiefly that of other atoms, so the barrier of the hopping atom's own step may differ.", "The host settled by 3.5 eV around this guest, so its cell is no longer quite the one that other guests met."]}}, {"cell": 1, "took_the_site_of_a_host_atom": "B", "doubts": ["Some of these results are doubtful; see the notes after them."], "barrier_eV": {"r²SCAN": 1.49, "PBEsol": 1.45, "RPBE": 1.44}, "end_over_start_eV": {"r²SCAN": -0.08, "PBEsol": 0.24, "RPBE": -0.08}, "log10_of_the_hop's_rate_per_s": {"100 °C": {"r²SCAN": -7.3, "PBEsol": -6.7, "RPBE": -6.6, "spread": 0.7}, "400 °C": {"r²SCAN": 2.0, "PBEsol": 2.3, "RPBE": 2.3, "spread": 0.3}}, "in_r²SCAN": {"start's_distance_from_the_void_Å": 1.9, "at_the_start": {"neighbours": {"B": {"count": 6, "shortest_Å": 2.06, "mean_Å": 2.26}, "Ti": {"count": 5, "shortest_Å": 2.55, "mean_Å": 2.64}}, "charge_e": 0.22, "volume_Å³": 12.1, "moment_μB": 0.0}, "host_atoms_displaced_over_1_Å_at_the_start": {"B": 3}, "estimated_change_at_a_relaxed_volume_eV": {"barrier": -0.01}, "at_the_top": {"neighbours": {"B": {"count": 5, "shortest_Å": 2.1, "mean_Å": 2.23}, "Ti": {"count": 5, "shortest_Å": 2.53, "mean_Å": 2.66}}, "charge_e": 0.25, "volume_Å³": 12.0, "moment_μB": 0.0}, "moving_most_across_the_top": "B, 2.2 Å from the guest", "at_the_end": {"neighbours": {"B": {"count": 6, "shortest_Å": 2.09, "mean_Å": 2.22}, "Ti": {"count": 6, "shortest_Å": 2.59, "mean_Å": 2.8}}, "charge_e": 0.32, "volume_Å³": 12.5, "moment_μB": 0.0}, "jump_Å": 2.16, "neighbours_left_behind": 7, "other_atoms_that_moved_over_1_Å": ["B 2.5", "B 1.1"], "band": [[0.0, 0.0], [0.0, 0.46], [0.1, 1.56], [0.1, 0.06], [0.2, 1.39], [0.4, 1.0], [0.7, 0.05], [1.4, 0.33], [1.6, 0.2], [1.7, 0.28], [2.2, -0.03]], "other_bands'_tops_eV": ["1.81", "2.22", "1.81 (unfinished)", "1.81 (unfinished)", "2.40 (unfinished)"], "moved_with_spin": false, "rise_in_the_cell's_pressure_from_start_to_top_GPa": 0.08}, "notes_on_the_results": {"doubts": ["The motion across the top is chiefly that of other atoms, so the barrier of the hopping atom's own step may differ."]}}, {"cell": 2, "solution_energy_eV": {"r²SCAN": 0.42, "PBEsol": 0.09, "RPBE": 0.43}, "barrier_eV": {"r²SCAN": 1.01, "PBEsol": 1.12, "RPBE": 1.03}, "top_over_the_element_eV": {"r²SCAN": 1.43, "PBEsol": 1.21, "RPBE": 1.45}, "end_over_start_eV": {"r²SCAN": 0.85, "PBEsol": 1.0, "RPBE": 0.92}, "log10_of_the_hop's_rate_per_s": {"100 °C": {"r²SCAN": -0.8, "PBEsol": -2.3, "RPBE": -1.0, "spread": 1.5}, "400 °C": {"r²SCAN": 5.6, "PBEsol": 4.8, "RPBE": 5.5, "spread": 0.8}}, "in_r²SCAN": {"start's_distance_from_the_void_Å": 0.6, "at_the_start": {"neighbours": {"B": {"count": 4, "shortest_Å": 2.22, "mean_Å": 2.34}, "Ti": {"count": 5, "shortest_Å": 2.48, "mean_Å": 2.8}}, "charge_e": 0.16, "volume_Å³": 14.4, "moment_μB": 0.0}, "host_atoms_displaced_over_1_Å_at_the_start": {}, "rise_in_the_cell's_pressure_on_insertion_GPa": 1.64, "estimated_change_at_a_relaxed_volume_eV": {"solution_energy": -0.04, "barrier": -0.05}, "at_the_top": {"neighbours": {"B": {"count": 2, "shortest_Å": 2.08, "mean_Å": 2.11}, "Ti": {"count": 6, "shortest_Å": 2.37, "mean_Å": 2.75}}, "charge_e": -0.09, "volume_Å³": 15.3, "moment_μB": 0.0, "atoms_near": "B 0.85 0.04 1.90; B -0.69 0.74 1.87; Ti -1.17 1.88 -0.82; Ti 1.75 -1.60 0.44; Ti -0.38 -0.87 -2.43; B -2.38 -0.06 -1.14; Ti -1.86 -1.95 -0.10; B 0.06 -2.72 -0.83; B 2.01 -0.95 -2.02; B -0.12 -2.92 1.06; Ti -2.93 0.40 1.17; Ti -1.01 -1.41 2.77; B 2.42 2.03 0.89; B 3.21 0.75 0.19; B 1.34 -1.38 2.71; B -1.50 2.40 1.82; B 1.20 3.16 0.25; B -0.68 1.43 -3.05; B 1.54 0.14 -3.10; B 1.36 -2.64 -1.86; Ti 0.81 2.42 2.42; B -2.25 0.85 -2.59; B 3.40 -0.21 -1.14"}, "moving_most_across_the_top": "the guest", "at_the_end": {"neighbours": {"B": {"count": 3, "shortest_Å": 2.1, "mean_Å": 2.2}, "Ti": {"count": 6, "shortest_Å": 2.44, "mean_Å": 2.61}}, "charge_e": -0.33, "volume_Å³": 15.8, "moment_μB": 0.0}, "jump_Å": 1.8, "neighbours_left_behind": 5, "other_atoms_that_moved_over_1_Å": [], "band": [[0.0, 0.0], [0.3, 0.13], [0.6, 0.52], [1.0, 0.88], [1.3, 1.01], [1.6, 0.91], [1.8, 0.83]], "other_bands'_tops_eV": ["2.26 (unfinished)", "3.12 (unfinished)", "4.43 (unfinished)"], "moved_with_spin": false, "rise_in_the_cell's_pressure_from_start_to_top_GPa": 0.82}}, {"cell": 2, "doubts": ["Some of these results are doubtful; see the notes after them."], "barrier_eV": {"PBEsol": 0.81, "RPBE": 0.83}, "end_over_start_eV": {"PBEsol": 0.42, "RPBE": 0.3}, "log10_of_the_hop's_rate_per_s": {"100 °C": {"r²SCAN": 0.5, "PBEsol": 2.0, "RPBE": 1.6, "spread": 1.5}, "400 °C": {"r²SCAN": 6.3, "PBEsol": 7.1, "RPBE": 6.9, "spread": 0.8}}, "host_settled_by_eV": {"r²SCAN": 0.52}, "in_r²SCAN": {"start's_distance_from_the_void_Å": 1.5, "at_the_start": {"neighbours": {"B": {"count": 4, "shortest_Å": 2.1, "mean_Å": 2.21}, "Ti": {"count": 3, "shortest_Å": 2.5, "mean_Å": 2.6}}, "charge_e": 0.29, "volume_Å³": 13.4, "moment_μB": 0.0}, "host_atoms_displaced_over_1_Å_at_the_start": {"B": 1}, "rise_in_the_cell's_pressure_on_insertion_GPa": 1.34, "estimated_change_at_a_relaxed_volume_eV": {"solution_energy": 0.02, "barrier": 0.0}, "at_the_top": {"neighbours": {"B": {"count": 4, "shortest_Å": 2.11, "mean_Å": 2.23}, "Ti": {"count": 3, "shortest_Å": 2.5, "mean_Å": 2.59}}, "charge_e": 0.27, "volume_Å³": 13.5, "moment_μB": 0.0, "atoms_near": "B -0.50 1.93 -0.70; B 1.54 -0.23 1.59; B -1.09 -2.01 -0.13; B 2.19 -0.19 -0.63; Ti 1.20 -2.18 -0.24; Ti -2.54 0.24 0.09; B -0.08 1.18 -2.36; Ti 1.83 2.00 0.35; B 1.77 0.82 -1.93; B 0.78 1.20 2.43; B 0.96 -1.96 1.99; B 0.73 -0.18 -2.96; B -1.06 2.79 1.23; B -0.80 -2.61 -1.80; B 3.24 0.08 0.77; B -2.25 -2.22 1.08; B -2.01 2.69 -0.15; B -2.41 -1.87 -1.45; Ti -1.02 -1.31 2.96; B 0.47 -2.02 -2.80; B 0.44 2.89 1.98"}, "moving_most_across_the_top": "B, 5.8 Å from the guest", "at_the_end": {"neighbours": {"B": {"count": 4, "shortest_Å": 2.11, "mean_Å": 2.17}, "Ti": {"count": 5, "shortest_Å": 2.45, "mean_Å": 2.83}}, "charge_e": 0.3, "volume_Å³": 13.2, "moment_μB": 0.0}, "jump_Å": 1.95, "neighbours_left_behind": 4, "other_atoms_that_moved_over_1_Å": ["B 1.6", "B 1.5"], "band": [[0.0, 0.0], [0.0, 0.33], [0.0, 0.81], [0.1, 0.4], [0.1, 0.2], [0.5, 0.57], [0.8, 0.65], [1.5, 0.78], [1.9, 0.65], [2.0, 0.29], [1.9, 0.2]], "band's_warnings": ["neb_end_point"], "other_bands'_tops_eV": ["2.12 (unfinished)", "3.18 (unfinished)", "3.41 (unfinished)"], "moved_with_spin": false, "rise_in_the_cell's_pressure_from_start_to_top_GPa": -0.11}, "notes_on_the_results": {"doubts": ["The motion across the top is chiefly that of other atoms, so the barrier of the hopping atom's own step may differ.", "The host settled by 0.5 eV around this guest, so its cell is no longer quite the one that other guests met."]}}, {"cell": 3, "solution_energy_eV": {"r²SCAN": 1.68, "PBEsol": 1.8, "RPBE": 1.75}, "barrier_eV": {"r²SCAN": 1.31, "PBEsol": 1.39, "RPBE": 1.27}, "top_over_the_element_eV": {"r²SCAN": 2.99, "PBEsol": 3.19, "RPBE": 3.03}, "end_over_start_eV": {"r²SCAN": 0.99, "PBEsol": 0.86, "RPBE": 0.96}, "log10_of_the_hop's_rate_per_s": {"100 °C": {"r²SCAN": -4.8, "PBEsol": -5.8, "RPBE": -4.3, "spread": 1.5}, "400 °C": {"r²SCAN": 3.3, "PBEsol": 2.8, "RPBE": 3.6, "spread": 0.8}}, "in_r²SCAN": {"start's_distance_from_the_void_Å": 1.7, "at_the_start": {"neighbours": {"B": {"count": 3, "shortest_Å": 1.99, "mean_Å": 2.04}, "Ti": {"count": 7, "shortest_Å": 2.4, "mean_Å": 2.86}}, "charge_e": -0.06, "volume_Å³": 14.7, "moment_μB": 0.0, "atoms_near": "B -1.73 0.87 -0.44; B 1.41 -1.44 -0.29; B -0.31 1.34 -1.56; Ti 1.41 0.06 1.95; Ti -1.49 -0.97 -2.04; Ti 1.82 2.03 -0.66; Ti -2.60 -0.25 1.33; Ti 1.55 -0.38 -2.48; B 0.69 -2.32 -1.75; B 1.68 -2.13 1.27; B -1.22 -1.82 2.05; Ti -1.12 2.68 1.06; B -0.30 2.92 -1.02; Ti -0.16 -3.10 0.26; B -3.09 0.13 -1.00; B 0.76 2.32 2.24; B 0.45 -2.28 2.42; B -0.30 1.11 -3.20; B -2.29 -2.46 0.85; B -0.61 1.75 2.99; B 3.12 1.17 1.16"}, "host_atoms_displaced_over_1_Å_at_the_start": {"Ti": 1}, "rise_in_the_cell's_pressure_on_insertion_GPa": 3.81, "estimated_change_at_a_relaxed_volume_eV": {"solution_energy": -0.24, "barrier": -0.13}, "at_the_top": {"neighbours": {"B": {"count": 3, "shortest_Å": 2.03, "mean_Å": 2.18}, "Ti": {"count": 4, "shortest_Å": 2.45, "mean_Å": 2.49}}, "charge_e": -0.01, "volume_Å³": 13.9, "moment_μB": 0.0}, "moving_most_across_the_top": "the guest", "at_the_end": {"neighbours": {"B": {"count": 4, "shortest_Å": 2.08, "mean_Å": 2.22}, "Ti": {"count": 4, "shortest_Å": 2.38, "mean_Å": 2.49}}, "charge_e": 0.18, "volume_Å³": 12.0, "moment_μB": 0.0}, "jump_Å": 2.17, "neighbours_left_behind": 5, "other_atoms_that_moved_over_1_Å": ["Ti 1.4", "Ti 1.2"], "band": [[0.0, 0.0], [0.1, 0.27], [0.5, 0.74], [1.1, 1.19], [1.7, 1.43], [1.9, 1.34], [2.0, 1.13], [2.1, 0.94], [2.2, 0.95]], "band's_warnings": ["neb_end_point"], "other_bands'_tops_eV": ["1.66", "1.66", "1.81 (unfinished)", "1.81 (unfinished)", "1.83 (unfinished)"], "moved_with_spin": false, "rise_in_the_cell's_pressure_from_start_to_top_GPa": 0.91}}, {"cell": 3, "took_the_site_of_a_host_atom": "B", "solution_energy_eV": {"PBEsol": 1.48, "RPBE": 1.62}, "barrier_eV": {"PBEsol": 2.74, "RPBE": 2.31}, "top_over_the_element_eV": {"PBEsol": 4.22, "RPBE": 3.93}, "end_over_start_eV": {"PBEsol": 1.67, "RPBE": 1.27}, "log10_of_the_hop's_rate_per_s": {"100 °C": {"r²SCAN": -18.8, "PBEsol": -24.1, "RPBE": -18.3, "spread": 5.8}, "400 °C": {"r²SCAN": -4.4, "PBEsol": -7.4, "RPBE": -4.1, "spread": 3.3}}, "in_r²SCAN": {"start's_distance_from_the_void_Å": 0.7, "at_the_start": {"neighbours": {"B": {"count": 5, "shortest_Å": 2.13, "mean_Å": 2.23}, "Ti": {"count": 5, "shortest_Å": 2.57, "mean_Å": 2.75}}, "charge_e": 0.36, "volume_Å³": 12.5, "moment_μB": 0.0}, "host_atoms_displaced_over_1_Å_at_the_start": {"B": 2}, "rise_in_the_cell's_pressure_on_insertion_GPa": 2.96, "estimated_change_at_a_relaxed_volume_eV": {"solution_energy": -0.15, "barrier": -0.39}, "at_the_top": {"neighbours": {"B": {"count": 3, "shortest_Å": 2.1, "mean_Å": 2.23}, "Ti": {"count": 3, "shortest_Å": 2.35, "mean_Å": 2.41}}, "charge_e": 0.07, "volume_Å³": 15.3, "moment_μB": 0.0, "atoms_near": "B -0.93 0.20 1.87; B -0.60 1.03 -1.75; Ti -2.11 1.02 0.12; Ti 1.27 -1.81 0.85; B -1.90 -0.83 -1.37; Ti 1.63 0.22 -1.89; B -0.59 -0.52 -2.51; B 0.41 -0.27 2.73; B 2.86 -0.49 0.02; B 0.56 2.28 -2.16; Ti 2.46 0.66 2.05; B -2.64 -0.27 1.97; B 3.18 1.13 -0.16; B 0.81 -2.93 -1.60; Ti -2.92 -1.91 0.34; B -2.09 1.35 2.48"}, "moving_most_across_the_top": "the guest", "at_the_end": {"neighbours": {"B": {"count": 4, "shortest_Å": 1.99, "mean_Å": 2.16}, "Ti": {"count": 6, "shortest_Å": 2.51, "mean_Å": 2.77}}, "charge_e": 0.04, "volume_Å³": 14.3, "moment_μB": 0.0}, "jump_Å": 3.53, "neighbours_left_behind": 8, "other_atoms_that_moved_over_1_Å": ["B 1.4", "Ti 1.3"], "band": [[0.0, 0.0], [0.2, 0.27], [0.5, 0.73], [0.9, 1.21], [1.4, 1.83], [2.1, 2.45], [2.9, 2.18], [3.5, 1.62], [3.8, 1.38], [3.6, 1.54], [3.5, 1.37]], "other_bands'_tops_eV": ["2.61", "2.90 (unfinished)", "2.98 (unfinished)"], "moved_with_spin": false, "rise_in_the_cell's_pressure_from_start_to_top_GPa": 2.71}}], "run_times": ["a search for paths on the learned potential PET-MAD-S 1.6 (121 atoms): 7,601 s on 16 vCPUs (AMD EPYC).", "r²SCAN relaxations and elastic bands in our DFT code, for a guest in a void, 14 runs (121 atoms): 20 to 93 s each on one H100.", "searches for saddles and their ends with a learned potential, and not DFT, 6 runs (121 atoms): 45 to 86 s each on one shared H100.", "a search for paths on the learned potential PET-MAD-S 1.6, 2 runs (121 atoms): 1,509 to 1,856 s each on 4 vCPUs (AMD EPYC, Intel Xeon).", "searches for lower electronic states, and single points in r²SCAN, PBEsol and RPBE, in our DFT code, 10 runs (120 to 121 atoms): 24 to 71 s each on one H100.", "r²SCAN relaxation of an element's crystal in our DFT code (4 atoms): 23 s on 8 vCPUs (AMD EPYC).", "PBEsol relaxation of an element's crystal in our DFT code (4 atoms): 18 s on 8 vCPUs (AMD EPYC).", "RPBE relaxation of an element's crystal in our DFT code (4 atoms): 18 s on 8 vCPUs (AMD EPYC).", "searches for lower electronic states, and single points in r²SCAN, PBEsol and RPBE, in our DFT code, 2 runs (120 atoms): 23 to 28 s each on one H200."]}